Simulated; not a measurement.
{"formula": "BaCo2V2O8", "space_group": "R-3", "property": "electric field gradients and quadrupole couplings", "method": {"name": "r²SCAN+U (U = 2.3 eV on Co and 1 eV on V)", "program": "dft", "known_error": "In our tests on 74 crystals, none a known magnet or with a U, 83 quadrupole couplings lay typically 10% from the measured ones, but small ones can be far off, and in four salts with nearly degenerate d orbitals Fe's Mössbauer splittings were mostly 1.6 to 3 times too large."}, "notes": ["The gradients are for atoms at rest. Vzz is the tensor's principal value of largest size. A coupling is the size of eQVzz/h, for the isotope's tabulated quadrupole moment Q (Stone, IAEA, INDC(NDS)-0833, 2021). A site's number counts its element's sites in the structure's order.", "The gradients are those of the magnetic state, whose order, uneven filling of the orbitals or slight distortion can give a site a gradient or an asymmetry that the structure's symmetry forbids. Where it makes a site's atoms differ, the largest is given. An NQR line leaves out the hyperfine field of that order, which would split it.", "The remaining notes are on the crystal's structure and ground state.", "In our tests on oxides, the gap in r²SCAN with a U missed measured ones by 0.5 eV on average, and was about as often too wide as too narrow.", "r²SCAN+U can choose the wrong magnetic order, or give one to a crystal that really has none."], "caution": "Some of these results are doubtful; see the notes after them.", "values": {"sites": {"Ba": {"Vzz_1e21_V_per_m2": 2.15, "asymmetry": 0.0, "isotope": "137Ba", "quadrupole_coupling_size_MHz": 12.3, "highest_NQR_line_MHz": 6.13}, "Co": {"Vzz_1e21_V_per_m2": 10.3, "asymmetry": 0.0, "isotope": "59Co", "quadrupole_coupling_size_MHz": 105, "highest_NQR_line_MHz": 22.5}, "V": {"Vzz_1e21_V_per_m2": 0.028, "asymmetry": 0.0, "Vzz_axis": "along c (towards a neighbouring O)", "isotope": "51V", "quadrupole_coupling_size_MHz": 0.036, "highest_NQR_line_MHz": 0.008}, "O1": {"Vzz_1e21_V_per_m2": 1.01, "asymmetry": 0.0, "isotope": "17O", "quadrupole_coupling_size_MHz": 0.625, "highest_NQR_line_MHz": 0.188}, "O2": {"Vzz_1e21_V_per_m2": -3.2, "asymmetry": 0.98, "isotope": "17O", "quadrupole_coupling_size_MHz": 1.98, "highest_NQR_line_MHz": 0.525}}}, "structure": {"cell": {"a": 5.077, "c": 22.474}, "sites": [["Ba", "3a", 0, 0, 0], ["Co", "6c", 0, 0, 0.1714], ["V", "6c", 0, 0, 0.4238], ["O", "6c", 0, 0, 0.35], ["O", "18f", 0.014, 0.3323, 0.1135]], "relaxed_in": "r²SCAN+U (U = 2.3 eV on Co and 1 eV on V)", "starting_structure": "a calculated one from the Open Quantum Materials Database"}, "ground_state": {"method": "r²SCAN+U", "program": "dft", "energy_above_hull_meV_per_atom": 8, "magnetic_order": "antiferromagnetic"}, "notes_on_the_results": {"notes": ["By Löwdin's projections, V's d orbitals hold 3.26 electrons, and dxy + dx²−y² − (dxz + dyz)/2 − dz² is −0.12, with z along the axis of Vzz. These counts move charge from anions to cations, so they compare only between sites with like neighbours, and to about 0.03 electron. A positive imbalance makes Vzz more positive, but uneven p orbitals, which aren't counted, often outweigh it.", "Where the asymmetry is near 1, Vzz's sign and axis say little.", "The remaining notes are on the crystal's structure and ground state.", "The crystal lies 8 meV per atom above another structure of this formula, a measured one (COD 1560796) in space group I4_1/acd.", "The electrons with a U may settle in several states, and this is the lowest that a search found in this cell."]}, "run_times": {"this_property": ["r²SCAN+U single point with electric field gradients (13 atoms, 256 k-points, spin-polarised): 23 s on 16 vCPUs (AMD EPYC).", "r²SCAN+U single point (13 atoms, 256 k-points, spin-polarised): 20 s on 16 vCPUs (AMD EPYC).", "Together these used 11 vCPU-minutes."]}}